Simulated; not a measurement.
{"formula": "GeBr2", "space_group": "P2_1/c", "property": "refractive index and optical absorption", "method": {"name": "r²SCAN+rVV10 by independent particles, moved to HSE06's gap, without excitons, local fields, phonons or spin–orbit coupling", "program": "dft", "known_error": "In our tests on 54 crystals with direct gaps over 1.2 eV, it missed the refractive index measured below the gap by 3% on average, while Abbe numbers were about a quarter too high, and absorption near the edge was often only half the measured."}, "notes": ["Local fields would lower the index and the absorption most for light polarised perpendicular to its chains.", "The onsets share the error of HSE06's gap. In our tests on 31 oxides and halides of Zn, Cd, Ga, In, Ge, Sn or Sb, HSE06's gap was nearly always narrower than the measured one, by 0.55 eV on average.", "The remaining notes are on the crystal's structure and ground state.", "The gap of a halide in r²SCAN+rVV10 is typically 25 to 35% too narrow, by our tests."], "values": {"refractive_index_at_long_wavelengths": 2.28, "electronic_permittivity": 5.19, "refractive_index_at_589_nm": 2.4, "refractive_index_at_589_nm_by_polarisation": {"at 8° from a": 2.32, "along b": 2.38, "nearly perpendicular to the ab plane": 2.49}, "birefringence_at_long_wavelengths": 0.132, "birefringence_at_589_nm": 0.169, "abbe_number": 14, "onset_of_direct_absorption_at_1_per_μm_eV": 3.67, "onset_above_band_gap_eV": 0.21, "onset_of_direct_absorption_at_10_per_μm_eV": 3.99, "direct_absorption_at_589_nm_per_μm": 0, "efficiency_of_an_ideal_solar_cell_0.5_μm_thick_by_direct_absorption_percent": 0.7}, "structure": {"cell": {"a": 11.691, "b": 9.024, "c": 6.934, "beta": 102.36}, "sites": [["Ge", "4e", 0.0103, 0.1286, 0.2738], ["Ge", "4e", 0.4519, 0.155, 0.7144], ["Br", "4e", 0.1141, 0.6674, 0.603], ["Br", "4e", 0.1398, 0.0605, 0.678], ["Br", "4e", 0.3375, 0.1204, 0.2629], ["Br", "4e", 0.4019, 0.7017, 0.4411]], "relaxed_in": "r²SCAN+rVV10", "starting_structure": "a measured one from the Crystallography Open Database"}, "ground_state": {"method": "r²SCAN+rVV10", "program": "dft", "energy_above_hull_meV_per_atom": 0, "magnetic_order": "none"}, "notes_on_the_results": {"notes": ["Every transition is moved up by 0.52 eV, which makes the least direct gap 3.52 eV, as in HSE06. The band gap in HSE06 is 3.47 eV, and without phonons nothing is absorbed between the two.", "The transition across r²SCAN+rVV10's least direct gap, at Γ, is forbidden or nearly so: its Kane energy 2|p|²/m is under 0.01 eV. The first transition at that point whose mean Kane energy is 1 eV or more lies 0.12 eV higher.", "Some polarisation reaches 1 per μm at 3.63 eV, and at 3.82 eV all of them do, a spread of 0.19 eV. The first polarisation lies at 27° from a and the last at 25° from c, 79° apart.", "Up to 11 eV, the mean ε₂, smoothed, has a peak of 10 at 5.8 eV."]}, "run_times": {"this_property": ["HSE06 single point with band energies (24 atoms, 16 k-points, bands at 5 k-points): 53 s on 32 vCPUs (AMD EPYC).", "r²SCAN+rVV10 single point with independent-particle optics, 2 runs (24 atoms, 24 k-points): 22 s (1 k-point for the optics, 53 empty bands) and 9.3 min (125 empty bands) on 16 vCPUs (AMD EPYC).", "Together these used 3.1 vCPU-hours."]}}